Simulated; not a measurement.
{"formula": "Fe3Ni2", "space_group": "R-3m", "property": "plasma frequency and Fermi velocity", "method": {"name": "r²SCAN", "program": "The DFT code and BoltzTraP2 26.3.1", "known_error": "In our tests on 28 metals, its plasma frequencies missed the measured ones by 13% in the median and were mostly too high, most of all in the magnets Fe and FeSn, at 1.7 and 2.6 times the measured."}, "notes": ["BoltzTraP2 interpolated the bands from 420 irreducible k-points. The sums over the Fermi surface are at 300 K, without spin–orbit coupling. The plasma frequency is Drude's, unscreened. All electrons are taken to have one mean free path λ, which isn't calculated. Correlations that make electrons heavier are left out.", "These are the figures of the magnetic order that is given, and can change much with that order.", "The remaining notes are on the crystal's structure and ground state.", "r²SCAN puts the magnetic metals Cr, Fe and Co too low in energy beside many of their compounds, so one that has been made can seem unstable, most of all where that element is among its competing phases.", "r²SCAN can give a metal moments that are too large, or that the real one lacks, and can choose the wrong order."], "caution": "The crystal's structure or ground state is in some doubt; see the notes after the results.", "values": {"plasma_frequency_eV": 6.64, "rms_fermi_velocity_1e5_m_per_s": 4.31, "resistivity_times_mean_free_path_1e-16_ohm_m2": 6.8, "lowest_plasma_frequency_eV": 5.89, "highest_plasma_frequency_eV": 6.99, "resistivity_times_mean_free_path_along_best_axis_1e-16_ohm_m2": 5.77, "resistivity_times_mean_free_path_along_worst_axis_1e-16_ohm_m2": 10.6, "spin_polarisation_of_current_percent": 60}, "structure": {"cell": {"a": 2.53, "c": 30.892}, "sites": [["Fe", "3a", 0, 0, 0], ["Fe", "6c", 0, 0, 0.2013], ["Ni", "6c", 0, 0, 0.3995]], "relaxed_in": "r²SCAN", "starting_structure": "a calculated one from the Alexandria database"}, "ground_state": {"method": "r²SCAN", "program": "dft", "energy_above_hull_meV_per_atom": 105, "magnetic_order": "ferromagnetic"}, "notes_on_the_results": {"notes": ["The plasma frequency is 6.99 eV in the ab plane and 5.89 along c, with a root mean square of 6.64.", "The resistivity times λ is 5.77 × 10⁻¹⁶ Ω m² in the ab plane and 10.6 along c, with a harmonic mean of 6.80.", "The mean plasma frequency is 5.94 eV for the majority spin and 2.99 eV for the minority spin, which add in squares. In these sums the two spins have 0.13 and 0.90 states per eV and atom, with root-mean-square velocities of 10.7 and 2.08 × 10⁵ m/s. With one relaxation time, the current's spin polarisation is 60%, in favour of the majority spin.", "The remaining notes are on the crystal's structure and ground state.", "Another structure of this formula, one from the Materials Project in space group P4/mmm, lies 87 meV per atom below the crystal."]}, "run_times": {"this_property": ["r²SCAN single point with band energies (5 atoms, 1,600 k-points, bands at 160 k-points, spin-polarised): 25 s on 4 vCPUs (AMD EPYC).", "r²SCAN single point with band energies, 2 runs (5 atoms, 1,600 k-points, spin-polarised): 13 s (bands at 320 k-points) and 17 s (bands at 420 k-points) on 16 vCPUs (AMD EPYC).", "BoltzTraP2, band interpolation and Boltzmann transport, 2 runs (5 atoms, 13 bands): 29 s (160 irreducible k-points) and 30 s (420 irreducible k-points) on 4 vCPUs (AMD EPYC).", "Together these used 14 vCPU-minutes."]}}